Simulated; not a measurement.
{"formula": "Zn2MnNpO6", "space_group": "R-3", "property": "effective masses", "method": {"name": "r²SCAN+U without spin–orbit coupling or phonons, as the bare bands' conductivity masses, averaged over each edge's carriers at 300 K", "program": "The DFT code and BoltzTraP2 26.3.1", "known_error": "We have no test on magnets or on bands as narrow as its electrons', whose masses depend strongly on the functional and the U, and whose real carriers often hop as small polarons."}, "notes": ["A carrier's mass is the harmonic mean over directions.", "The distance to the next band is the least at one k-point, among the states within 0.1 eV of the edge.", "A density-of-states mass is that of one band with both spins which would hold as many carriers.", "The moments are held in their order, which a real crystal may have lost at 300 K. Another order, even of nearly the same energy, can halve or double a heavy mass.", "These masses can depend strongly on the U, and with the same U two codes differed by a quarter in one of our tests. Real carriers in such a crystal may hop as small polarons, which are left out.", "In reality an actinide's 5f bands are much changed by spin–orbit coupling and by correlation, which are left out, so the figures for any edge that is made of them are only a rough guide.", "Coordinates of k are in the reciprocal axes of the conventional cell.", "The remaining notes are on the crystal's structure and ground state.", "A partly filled 5f shell has several states in r²SCAN, and a calculation can end in one that is up to 0.1 eV per atom above the lowest, with another gap and another ranking of the magnetic orders.", "The ground state's moments on neptunium are the spins alone, without the orbital moments that spin–orbit coupling brings. The real moments on neptunium, and their order, may be quite different, or they may vanish.", "r²SCAN puts the filled 5f levels of neptunium too high and the empty ones too low, so the real gap may be much wider than r²SCAN's, as it was by 1.5 to 2 eV in our tests of three dioxides.", "r²SCAN+U can choose the wrong magnetic order, or give one to a crystal that really has none."], "caution": "Some of these results are doubtful; see the notes after them.", "structure": {"cell": {"a": 5.326, "c": 14.662}, "sites": [["Zn", "6c", 0, 0, 0.2861], ["Mn", "3a", 0, 0, 0], ["Np", "3b", 0, 0, 0.5], ["O", "18f", 0.0125, 0.3141, 0.5882]], "relaxed_in": "r²SCAN+U (U = 1.7 eV on Mn)", "starting_structure": "a calculated one from the Alexandria database"}, "values": {"electron_mass_mₑ": 3.2, "electron_masses_by_direction_mₑ": {"in the ab plane": 3.6, "along c": 2.6}, "electron_density_of_states_mass_mₑ": 2.1, "effective_density_of_conduction_states_at_300_K_per_cm3": 7.8e+19, "conduction_bottom_at": "zone-boundary point k = (0, 0, 1.5)", "distance_to_the_next_conduction_band_of_its_spin_eV": 0.32, "distance_to_the_conduction_bottom_of_the_other_spin_eV": 0.53, "hole_mass_mₑ": 1.3, "hole_masses_by_direction_mₑ": {"in the ab plane": 1.6, "along c": 0.93}, "hole_density_of_states_mass_mₑ": 1.8, "effective_density_of_valence_states_at_300_K_per_cm3": 6.3e+19, "valence_top_at": "zone-boundary point k = (0, 0.5, 1)", "distance_to_the_next_valence_band_of_its_spin_eV": 0.41, "distance_to_the_valence_top_of_the_other_spin_eV": 1.64}, "ground_state": {"method": "r²SCAN+U", "program": "dft", "energy_above_hull_meV_per_atom": 73, "magnetic_order": "ferromagnetic"}, "notes_on_the_results": {"notes": ["The gap of these bands, 0.79 eV, is well under HSE06's, 1.51, so their edges may be other states than the real ones, or have other shapes."]}, "run_times": {"this_property": ["r²SCAN+U single point with band energies, 5 runs (10 atoms, 7×7×7 k-mesh, spin-polarised): from 18 s (bands at 78 k-points) to 35 s (bands at 267 k-points) on 16 vCPUs (Intel Xeon), summing to 2.5 min.", "BoltzTraP2, band interpolation and Boltzmann transport (10 atoms, 5 bands, 604 irreducible k-points): 12 s on 4 vCPUs (AMD EPYC).", "Together these used 41 vCPU-minutes."]}}